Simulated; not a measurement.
{"formula": "La6ReO12", "space_group": "R-3", "property": "magnetic ground state among collinear orders", "method": {"name": "r²SCAN", "program": "dft", "known_error": "On insulators without a U in our tests, it told rightly whether a magnet has a net moment or is an antiferromagnet in 124 of 135, missed measured ordered moments by 0.4 μB on average, and gave an order to 9 of 22 that really have none. Its competing phases and elements may have used any of our builds. Put on one zero, their energies agreed within 0.13 meV per atom in nine of ten, but about one magnetic run in fifty ended in another state."}, "notes": ["The moments are spins alone, and a site's is that within a sphere whose radius is about 0.4 of its atom's shortest bond. That holds only a third to three quarters of a 4d or 5d ion's spin.", "The values with spin–orbit coupling rest on a further run, with no atom moved and the spins started along c. All the others leave it out.", "The magnetic orders were compared without spin–orbit coupling, which is strong on Re, and can change which is lowest."], "caution": "Some of these results are doubtful; see the notes after them.", "values": {"magnetic_order": "ferromagnetic", "kind_of_order_is_decided_in_this_method": false, "net_moment_μB_per_formula_unit": 1.0, "magnetisation_T": 0.038, "site_moments_μB": {"Re": 0.45}, "with_spin_orbit": {"sizes_of_spin_moments_μB": {"Re": 0.4}, "net_spin_moment_μB_per_formula_unit": 0.88}, "without_it_on_the_same_k_points": {"sizes_of_spin_moments_μB": {"Re": 0.46}, "net_spin_moment_μB_per_formula_unit": 1.0}, "list_of_orders": [{"order": "parallel spins", "energy_meV_per_magnetic_atom": 0}, {"order": "spins opposed in 1/3 of the Re–Re pairs at 6.81 Å", "energy_meV_per_magnetic_atom": 0.1}, {"order": "spins opposed in 2/3 of the Re–Re pairs at 6.81 Å", "energy_meV_per_magnetic_atom": 0.2}, {"order": "spins opposed in all of the Re–Re pairs at 6.81 Å", "energy_meV_per_magnetic_atom": 0.3}]}, "structure": {"cell": {"a": 10.309, "c": 9.916}, "sites": [["La", "18f", 0.0479, 0.2558, 0.6491], ["Re", "3a", 0, 0, 0], ["O", "18f", 0.0374, 0.2278, 0.4046], ["O", "18f", 0.0406, 0.1763, 0.8956]], "relaxed_in": "r²SCAN", "starting_structure": "a calculated one from the Alexandria database"}, "ground_state": {"method": "r²SCAN", "program": "dft", "energy_above_hull_meV_per_atom": 13}, "notes_on_the_results": {"notes": ["By their coarse meshes of k-points, the list's energies can be several meV off.", "The lowest orders that were compared lie within 1 meV per magnetic atom of each other, so in this method the crystal would order only below about 10 K, if at all, unless other pairs of spins couple more strongly.", "The magnetic order is undecided, since the lowest states are too close to rank with confidence. One of them has opposed spins and no net moment, and the values are for another.", "This is the lowest state found from five collinear starts. The list's distances and energies, per Re, are from rougher runs with fewer k-points, on the structure relaxed from parallel spins. With the full k-points, and relaxed only where that promised a gain, the best other state lies 0.1 meV per Re higher. The gap depends on the order: in r²SCAN and on the same k-points, another state, with opposed spins and no net moment, has a gap that is 0.06 eV wider. The list leaves out the state without moments, which lies at +347.", "Without a U, the gap in r²SCAN of a compound with moments on an open d shell can be several times too narrow."]}}